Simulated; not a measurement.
{"fragment": "AlF2", "formula": "AlF2", "face": "RuAl(100)", "about": "Part of a network of reactions for the thermal atomic layer deposition of RuAl on itself. The slab was cut from the crystal at rev-vdW-DF2's lattice (a = 2.993 Å), and is 8.8 Å thick, with its lowest 57% of atoms held and Al outermost. In rev-vdW-DF2 it had the lowest surface energy of 8 endings of 5 low-index faces that aren't polar, each in its smallest cell, at chemical potentials midway between those of the film's equilibria with its two neighbouring solids. In rev-vdW-DF2's tests of this slab with Cl, CO and an adatom, a finer k-mesh than the energies' moved an energy of adsorption by up to 0.02 eV (0.9%), a wider cell (where the site was the same) by 0.02 eV (0.9%), and more held layers by 0.02 eV (1.2%), where the percentages are of those energies' mean size.", "method": "Plane-wave PAW DFT. rev-vdW-DF2 made the structures and vibrations, from starts that learned potentials proposed, and r²SCAN+rVV10, optB88-vdW and RPBE are single points on those structures. optB88-vdW is close kin to rev-vdW-DF2, so their agreement shows little, and RPBE has no dispersion, so it binds large fragments too weakly. A star marks what is adsorbed. Each fragment is alone in its cell on a clean face, where a film that grows is crowded and rough. Energies are electronic, with no zero-point energy unless they say so. The slab is Al48Ru36, with its lowest 48 atoms held, in a cell of 1.07 nm² by 25 Å, with a dipole correction. Its k-mesh is 2×2 shifted for structures and 3×3 for energies, which are extrapolated from a Gaussian smearing of 0.2 eV. Each energy had a search for lower electronic states. rev-vdW-DF2's also tested for a magnet, and the other methods have spin only where it found one. Free molecules and solids were relaxed in rev-vdW-DF2 too, in cells and meshes of their own, and each method has one cutoff for them and the slab. Atoms count as bonded within 1.22 times the sum of their covalent radii plus 0.1 Å, and hollows of different stacking aren't told apart. Wavenumbers are with the slab held still, so by the reduced mass the stretch of a bond to one of its atoms is too low, by up to about half where that atom is much the lighter.", "search": "The learned potential PET-MAD relaxed 112 starts, which were made by docking it at random sites. It then tried 64 changes to the lowest. Another learned potential relaxed 144 more starts. DFT relaxed 3 of the proposed structures.", "known_errors": ["Against 9 binding energies of H, O and small molecules on Ru, Rh and Ir, derived from measurements, the mean absolute error was 0.33 eV (29% of the mean size) in rev-vdW-DF2, 0.49 (43%) in r²SCAN+rVV10, 0.33 (29%) in optB88-vdW and 0.29 (25%) in RPBE. In rev-vdW-DF2, all of them were too strong. RPBE's error is mostly that of NH₃ and two alkanes, which it binds too weakly or not at all. In rev-vdW-DF2, 7 differences between them of over 0.2 eV (0.61 on average) were 25% off, and 100% had the right sign. So rev-vdW-DF2 missed our pass mark (0.2 eV and 25%, with differences under 50% off and 85% right in sign). Trends between faces are barely tested. No measured case had a halogen, a precursor or a large ligand, or was on Mo or a compound.", "In all 26 whole reactions that were checked against tabulated enthalpies (of metal halides, carbonyls and RuO₄), all four methods put the way from the gaseous precursor to the film too far uphill, by a mean 1.6 to 1.9 eV a molecule (47% to 57% of the mean size). Their spread doesn't show this error, and how it's shared among the steps is unknown.", "A random 75 early fragments were searched again, about three times as hard and from another seed. In rev-vdW-DF2 that found a state over 0.1 eV lower (3% of a mean formation energy) in 6 of them, by at most 0.8 eV. The larger ones among them had had about 50 to 65 starts on PET-MAD, where later ones have 112."], "formation_energy_eV": {"reaction": "Al(solid) + 2 HF(g) → AlF2* + H2(g)", "rev-vdW-DF2": -3.75, "r²SCAN+rVV10": -3.72, "optB88-vdW": -4.08, "RPBE": -3.14, "range": "0.94 eV, 26% of their mean size (0.36 eV without RPBE)", "signs": "agree"}, "in_rev-vdW-DF2": {"bonded": "Al to 4 Al; F to 1 Al (×2)", "bonds_to_the_slab_Å": {"Al1–Al(s)": [2.94, 2.94, 2.98, 2.98], "F2–Al(s)": [1.86], "F3–Al(s)": [1.86]}, "own_bonds_Å": {"Al1–F2": 1.9, "Al1–F3": 1.9}, "bader_charge_e": -1.09, "bader_charges_e": {"Al1": 0.87, "F2": -0.98, "F3": -0.98}, "work_function_eV": {"clean": 3.36, "with_it": 3.92}, "largest_move_of_a_slab_atom_Å": 0.13, "poses_and_their_eV_above_it_on_the_structures_mesh": [["Al to 4 Al; F to 1 Al (×2)", 0.0], ["Al to 4 Al and 1 Ru; F to 1 Al", 0.22]], "structure_Å": "Al1 0.00 0.00 2.13; F2 0.42 -1.84 1.95; F3 1.86 0.33 1.95; Al(s) -0.39 2.03 0.04; Al(s) 2.18 0.38 0.12; Al(s) -2.02 -0.42 0.04; Al(s) 0.49 -2.15 0.12"}, "run_times": ["a search for a fragment's poses with the learned potential PET-MAD (87 atoms): 401 s on 16 vCPUs (AMD EPYC).", "relaxations with a learned potential, and not DFT (87 atoms): 19 s on one shared H100.", "rev-vdW-DF2 relaxation of a slab, 4 runs (84 to 87 atoms): 28 to 75 s each on 16 vCPUs (AMD EPYC, Intel Xeon).", "rev-vdW-DF2 single point on a slab, with a search for lower electronic states, 3 runs (84 to 87 atoms): 19 to 739 s each on 16 vCPUs (AMD EPYC, Intel Xeon).", "r²SCAN+rVV10 single point on a slab, with a search for lower electronic states, 2 runs (84 to 87 atoms): 89 to 97 s each on 16 vCPUs (AMD EPYC).", "optB88-vdW single point on a slab, with a search for lower electronic states, 2 runs (84 to 87 atoms): 29 to 42 s each on 16 vCPUs (AMD EPYC).", "RPBE single point on a slab, with a search for lower electronic states, 2 runs (84 to 87 atoms): 21 to 93 s each on 16 vCPUs (AMD EPYC, Intel Xeon).", "rev-vdW-DF2 force constants of an adsorbate by finite differences in the DFT code (87 atoms): 324 s on 16 vCPUs (Intel Xeon)."]}